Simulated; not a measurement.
{"material": "amorphous Ge₂₁Sb₆Se₇₃", "nominal_atomic_percent": {"Ge": 21.0, "Sb": 6.0, "Se": 73.0}, "how_its_cells_were_made": "A learned potential (a NEP) cooled 6 melts of about 100 atoms (starting temperature 1200 K) at 0.7 K/ps, under 0.3 GPa, and another, PET-MAD, annealed them. VASP, in r²SCAN+rVV10 without spin, then relaxed each glass's atoms and volume at 0 K. The melts were cooled under a load, which was chosen to bring six trial glasses near their measured densities. So fast a quench leaves more disorder than a real glass has, and the composition may really crystallise or unmix.", "cell": "Number 2 of 6. One cell's values scatter about the glass's.", "atoms_in_the_cell": {"Ge": 21, "Sb": 6, "Se": 73}, "structure": {"method": "A learned potential's quench, last relaxed in r²SCAN+rVV10 by our DFT code.", "cubic_cell_side_angstrom": 14.688, "positions_angstrom": {"Ge": [[10.3, 1.45, 10.96], [2.04, 5.63, 12.74], [10.98, 6.98, 11.57], [9.28, 10.86, 7.18], [4.53, 10.26, 5.8], [3.48, 2.4, 13.47], [8.67, 3.73, 8.88], [11.9, 6.83, 0.39], [0.76, 2.67, 11.35], [2.62, 4.13, 5.06], [1.92, 7.83, 6.18], [7.43, 11.58, 12.97], [6.77, 1.43, 0.54], [14.16, 12.73, 0.16], [4.53, 3.51, 1.96], [11.57, 5.89, 3.28], [6.0, 10.81, 1.33], [0.24, 2.29, 8.3], [2.94, 0.78, 6.28], [11.84, 14.65, 0.88], [3.8, 8.32, 14.44]], "Sb": [[9.67, 14.54, 7.75], [3.08, 12.38, 8.29], [12.31, 2.29, 3.45], [0.58, 11.08, 5.66], [3.01, 9.24, 11.38], [10.05, 7.31, 8.35]], "Se": [[6.99, 1.9, 6.14], [4.12, 5.2, 3.58], [1.12, 2.56, 4.07], [5.72, 1.59, 2.66], [11.79, 12.4, 0.13], [12.49, 1.51, 5.94], [0.01, 4.37, 12.85], [11.69, 13.22, 6.57], [2.53, 0.69, 3.93], [4.14, 7.95, 5.41], [12.89, 10.42, 8.7], [1.55, 7.13, 10.99], [7.86, 12.79, 7.37], [13.75, 1.44, 10.2], [2.93, 11.66, 4.73], [10.28, 3.93, 3.64], [8.02, 14.11, 0.82], [10.2, 13.87, 10.29], [3.83, 2.93, 6.7], [10.39, 7.56, 2.12], [0.74, 11.55, 1.76], [3.83, 4.24, 11.99], [5.09, 8.11, 12.47], [0.28, 12.13, 12.7], [10.62, 5.63, 13.49], [5.82, 4.71, 0.34], [1.14, 5.6, 6.22], [7.99, 8.98, 6.9], [10.66, 11.52, 5.35], [6.58, 10.73, 4.66], [7.04, 1.94, 8.52], [10.7, 1.79, 14.54], [8.08, 2.01, 11.62], [4.65, 14.09, 7.11], [5.31, 11.8, 14.0], [12.28, 6.63, 5.45], [6.05, 13.37, 10.47], [4.91, 8.73, 1.79], [7.12, 11.28, 10.66], [14.14, 12.32, 3.61], [8.21, 4.33, 11.14], [3.78, 12.98, 10.75], [2.52, 2.82, 0.9], [10.9, 0.19, 3.05], [13.69, 12.55, 9.4], [1.26, 9.12, 7.93], [1.93, 3.48, 9.45], [0.61, 8.76, 4.23], [10.79, 2.62, 8.95], [12.97, 8.77, 4.91], [10.61, 10.55, 9.21], [5.31, 0.92, 13.42], [8.56, 9.69, 13.87], [11.96, 9.05, 12.3], [2.61, 6.32, 0.28], [12.92, 12.75, 11.57], [8.58, 5.38, 7.27], [4.92, 10.58, 8.11], [8.84, 7.55, 10.67], [8.37, 10.54, 1.35], [13.4, 8.29, 13.97], [11.95, 2.05, 12.58], [0.91, 0.21, 7.35], [8.66, 13.64, 13.3], [2.14, 9.87, 13.78], [13.48, 3.49, 6.8], [5.75, 12.35, 3.11], [7.87, 3.54, 0.39], [9.26, 1.83, 5.79], [11.98, 5.92, 9.75], [1.89, 0.95, 12.48], [14.15, 0.38, 0.67], [13.35, 5.49, 1.75]]}}, "density": {"method": "The volume that VASP's r²SCAN+rVV10 gave after the learned potential's quench.", "known_error": "It was about 4% under the measured density in 32 chalcogenide glasses and films.", "g_per_cm3": 4.2}, "thermal_conductivity": {"method": "Calculated by the harmonic theory of Allen and Feldman, in r²SCAN+rVV10 without spin, by our plane-wave PAW DFT code. That relaxed the cell's atoms again at its volume, to 0.003 eV/Å, and found its force constants by perturbation theory, at 300 eV and Γ. They were interpolated to 4×4×4 wavevectors. The long-ranged forces of the Born charges are left out in this cell, where the filled and empty levels at that k-point, which may be a defect's, lie within 0.5 eV, and the levels there are smeared by 0.05 eV. A mode's diffusivity sums its couplings to the others by the heat flux, and we gave that sum's delta function a Gaussian's standard deviation of 0.38 meV, which is four spacings of the lower half of the modes. The modes have Bose–Einstein statistics, and the structure is frozen at every temperature. Anharmonicity, the long free paths of sound waves, any electrons' heat and a film's interfaces are left out.", "known_error": "It usually reads low, and it failed its check on changes. For about 35 chalcogenide glasses and films at room temperature, it gave a median of about 0.75 of the measured value, and 0.6 to 1.15 for eight in ten. Most bulk selenides read about 0.7, as did Ge₂Sb₂Te₅, the best-measured film, while one laboratory's films and two Te-rich glasses mostly read high. It followed the changes among bulk Ge–Ga–Se glasses, but among like tellurides it did worse than assuming none. Other temperatures are unchecked, and many such glasses soften or crystallise below 600 K.", "at_300_k_w_per_m_k": 0.118, "along_x_y_and_z_at_300_k_w_per_m_k": [0.0925, 0.121, 0.142], "by_temperature_w_per_m_k": {"100 K": 0.108, "150 K": 0.114, "200 K": 0.116, "250 K": 0.118, "300 K": 0.118, "400 K": 0.119, "500 K": 0.12, "600 K": 0.12}}, "run_times": ["r²SCAN+rVV10 relaxation, perturbation theory and Allen–Feldman sums in our DFT code (100 atoms): 1,173 s on 16 vCPUs (AMD EPYC)."]}